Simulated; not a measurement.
{"formula": "Sc2TiRh5Si2", "space_group": "P4/mbm", "property": "orbital make-up of the electronic states", "method": {"name": "r²SCAN, with Löwdin's projections of the states", "program": "our DFT code", "known_error": "In our tests on 61 crystals, our DFT code and VASP agreed within 0.05 eV on a centre and 1 point on a share nine times in ten, but another choice of orbitals often changes a share by 10 to 60% of itself, and typically moves a centre by 0.1 eV, or by 0.3 for an early metal's d and 0.7 for a metal's p."}, "notes": ["Our DFT code projects the states on free atoms' orbitals, made orthogonal by Löwdin's method, and our own script averages over energy, so counts and shares are approximate.", "A shell's centre is the mean energy of the middle 80% of its filled states, over all its element's atoms, and its marks are the means around their 10% and 90% points. Its count includes its share of the bonds, so a formally empty shell has one too.", "Energies are from the Fermi level, and states are counted down to −12 eV, or −17 for Sc 3d, Ti 3d and Si 3p. A shell may have gaps between its marks, so its centre is a mean and needn't be a level. Weight in a distant band can pull a mark far out, and the centre too.", "Densities of states are of both spins, and are converged to about 5%, except beside narrow peaks and in dips. Those at the Fermi level are averaged over about 0.1 eV, so beside a steep edge they take in its tail.", "The rest of the states lies in shells that aren't named, such as most elements' outer s, or in no orbital, as between the atoms. Most metals' empty p shells aren't projected on, so their neighbours' counts and shares take in part of that weight.", "The d shell of Sc is wide enough to take in part of the neighbours' states, so its weight in the filled states and at the Fermi level can be too high."], "values": {"filled_shells": {"Sc 3d": {"electrons_per_atom": 1.8, "centre_eV": -2.71, "lower_mark_eV": -5.9, "upper_mark_eV": -0.6}, "Ti 3d": {"electrons_per_atom": 2.7, "centre_eV": -2.42, "lower_mark_eV": -4.5, "upper_mark_eV": -0.6}, "Rh 4d": {"electrons_per_atom": 8.4, "centre_eV": -3.25, "lower_mark_eV": -5.4, "upper_mark_eV": -1.5}, "Si 3p": {"electrons_per_atom": 2.8, "centre_eV": -4.72, "lower_mark_eV": -6.5, "upper_mark_eV": -1.4}}, "states_at_the_fermi_level_per_eV_per_atom": 0.4, "mean_states_per_eV_per_atom_in_ranges_from_the_fermi_level": {"−1.5 to 0 eV": 0.48, "−0.3 to 0 eV": 0.32, "0 to 0.3 eV": 0.42, "0 to 1.5 eV": 0.89}, "shares_at_the_fermi_level_percent": {"Rh 4d": 36, "Sc 3d": 18, "Ti 3d": 13, "Si 3p": 11, "the rest": 22}, "states_at_the_fermi_level_per_eV_per_atom_of_its_element": {"Sc 3d": 0.37, "Ti 3d": 0.51, "Rh 4d": 0.29, "Si 3p": 0.22}}, "structure": {"cell": {"a": 9.368, "c": 3.45}, "sites": [["Sc", "4g", 0.1721, 0.6721, 0], ["Ti", "2a", 0, 0, 0], ["Rh", "2c", 0, 0.5, 0.5], ["Rh", "8j", 0.0704, 0.2081, 0.5], ["Si", "4g", 0.3736, 0.8736, 0]], "relaxed_in": "r²SCAN", "starting_structure": "a calculated one from the Alexandria database"}, "ground_state": {"method": "r²SCAN", "program": "our DFT code", "energy_above_hull_meV_per_atom": 26, "magnetic_order": "none"}, "notes_on_the_results": {"notes": ["Within 1.5 eV of the Fermi level the density of states, per eV and atom and averaged over about 0.1 eV, is highest (1.39) at +1.20 eV. Within 1.5 eV of the Fermi level it is lowest (0.25) at −0.25 eV."]}, "run_times": {"this_property": ["Our DFT code, r²SCAN single point with density of states (20 atoms, 160 k-points, 931-point k-mesh for the density of states): 36 s on 16 vCPUs (AMD EPYC)."]}}